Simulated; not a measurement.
{"formula": "AlP", "space_group": "P6_3/mmc", "property": "Raman spectrum", "method": {"name": "harmonic modes at Γ, from force constants by perturbation theory in r²SCAN", "program": "The DFT code, with our own scripts for the modes and their symmetries", "known_error": "In our tests on 8 metals, half of 23 measured Raman lines were met within 2.1%, but three were 13 to 15% off."}, "notes": ["The lines' areas aren't calculated.", "The k-points can move a metal's low modes far: in our tests a denser mesh raised one by half in one metal, and made a large imaginary one real in another."], "caution": "Some of these results are doubtful; see the notes after them.", "values": {"lines_allowed_by_symmetry": 1, "strongest_line_cm-1": 285, "strongest_line_percent_of_area": null, "strongest_line_efficiency_1e-9_per_cm_per_sr": null, "total_efficiency_1e-9_per_cm_per_sr": null, "lines": [{"frequency_cm-1": 285, "symmetry": "E2g", "kinetic_energy_and_motion": "P 100%"}], "optical_modes_by_where_symmetry_allows_them": {"Raman": "E2g", "infrared": "A2u + E1u", "neither Raman nor infrared": "B1g + B2u + E2u"}}, "structure": {"cell": {"a": 3.598, "c": 5.705}, "sites": [["Al", "2a", 0, 0, 0], ["P", "2c", "1/3", "2/3", 0.25]], "relaxed_in": "r²SCAN", "starting_structure": "a calculated one from the Materials Cloud three-dimensional crystals database, as copied in the data set Massive Atomic Diversity"}, "ground_state": {"method": "r²SCAN", "program": "dft", "energy_above_hull_meV_per_atom": 309, "magnetic_order": "none"}, "notes_on_the_results": {"notes": ["In r²SCAN the crystal has no gap, so any laser would be in resonance.", "A separate calculation of its harmonic spectrum, by frozen waves, found no imaginary mode at its own wavevectors.", "The remaining notes are on the crystal's structure and ground state.", "The crystal lies 309 meV per atom above another structure of this formula, a measured one (COD 9008831) in space group F-43m."]}, "run_times": {"this_property": ["r²SCAN DFPT Γ-point phonons with their ground state (4 atoms, 3,888 k-points): 57 s on 16 vCPUs (Intel Xeon)."]}}